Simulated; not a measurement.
{"formula": "WFe2Ni2", "space_group": "C2/m", "property": "relaxed structure and formation energy", "method": {"name": "r²SCAN", "program": "dft", "known_error": "On magnetic metals in our tests, it missed measured formation enthalpies by 0.08 eV per atom and volumes by 2% on average. Its competing phases and elements may have used any of our builds. Put on one zero, their energies agreed within 0.13 meV per atom in nine of ten, but about one magnetic run in fifty ended in another state."}, "notes": ["A learned potential took the relaxation's first steps, and DFT finished it. No distortion of lower symmetry was looked for, except any that an order of spins or orbitals brings, so the crystal may be unstable against one.", "The values with spin–orbit coupling rest on a further run, with no atom moved and the spins started along c. All the others leave it out.", "The hull is built from a list of measured and predicted phases of these elements, in the same method. Most of those were relaxed by a learned potential and then loosely by DFT, which in a few left the potential's cell as it was.", "In our tests the cohesive energies of 22 transition metals missed by 0.4 eV per atom on average, and a compound carries its elements' errors in proportion.", "The states at the Fermi level are averaged over about 0.1 eV.", "The formation energy is relative to bcc W, ferromagnetic bcc Fe and ferromagnetic fcc Ni.", "Our list of phases has no other structure of this formula, so none was compared.", "r²SCAN puts the magnetic metals Cr, Fe and Co too low in energy beside many of their compounds, so one that has been made can seem unstable, most of all where that element is among its competing phases. In our tests, the formation energies of CoSb, Co₂P, Zr₂Co, HfCo₂, FeGe, FeSi and Cr₃Si lay about 0.1 to 0.2 eV per atom above measured ones, but those of Pt's alloys with Cr or Fe (CrPt₃, FePt, FePt₃ and Fe₃Pt) lay about as far below.", "r²SCAN can give a metal moments that are too large, or that the real one lacks, and can choose the wrong order."], "structure": {"cell": {"a": 8.083, "b": 3.58, "c": 5.794, "beta": 134.4}, "sites": [["W", "2a", 0, 0, 0], ["Fe", "4i", 0.407, 0, 0.2114], ["Ni", "4i", 0.1986, 0, 0.5969]], "relaxed_in": "r²SCAN", "before_relaxation": {"source": "a calculated one from the Alexandria database", "space_group": "C2/m", "cell": {"a": 8.082, "b": 3.618, "c": 5.741, "beta": 134.1}, "sites": [["W", "2a", 0, 0, 0], ["Fe", "4i", 0.4051, 0, 0.2095], ["Ni", "4i", 0.1975, 0, 0.5971]]}}, "values": {"formation_energy_eV_per_atom": 0.084, "energy_above_hull_meV_per_atom": 168, "cohesive_energy_eV_per_atom": 5.24, "band_gap_eV": 0.0, "states_at_fermi_level_per_eV_per_atom": 0.56, "unenhanced_sommerfeld_coefficient_mJ_per_K2_per_mol_of_atoms": 1.31, "density_g_per_cm3": 11.45, "volume_Å3_per_atom": 11.98, "magnetic_order": "ferromagnetic", "kind_of_order_is_decided_in_this_method": true, "net_moment_μB_per_formula_unit": 5.23, "formation_energy_with_spin_orbit_eV_per_atom": 0.09, "band_gap_with_spin_orbit_eV": 0.0, "states_at_fermi_level_with_spin_orbit_per_eV_per_atom": 0.56, "dimensions_of_bonding": 3, "is_polar": false, "nearest_neighbours_Å": {"Fe–Ni": 2.53, "W–Fe": 2.56}, "neighbours": {"W": "6 Fe (4 at 2.56 and 2 at 2.59 Å) and 6 Ni (4 at 2.58 and 2 at 2.60 Å) [cuboctahedron]", "Fe": "6 Ni at 2.53 to 2.67 Å, 3 Fe (1 at 2.53 and 2 at 2.64 Å) and 3 W (2 at 2.56 and 1 at 2.59 Å) [cuboctahedron]", "Ni": "6 Fe at 2.53 to 2.67 Å, 3 Ni (2 at 2.54 and 1 at 2.55 Å) and 3 W (2 at 2.58 and 1 at 2.60 Å) [cuboctahedron]"}, "shortest_distances_of_other_pairs_Å": {"W–W": 3.58}, "lowest_mixture_of_other_formulas": [{"formula": "FeNi", "space_group": "P4/mmm", "share_of_atoms": 0.8, "formation_energy_eV_per_atom": -0.105, "structure_is_from": "the Materials Project"}, {"formula": "W", "share_of_atoms": 0.2}], "energy_above_that_mixture_meV_per_atom": 168}, "run_times": {"relaxation_and_ground_state": ["The learned potential PET-OMat, first guess at the structure, which DFT may not use (5 atoms): 7 s on 4 vCPUs (Intel Xeon).", "r²SCAN single point (5 atoms, 160 k-points, spin-polarised): 28 s on 4 vCPUs (Intel Xeon).", "r²SCAN relaxation, 3 runs (spin-polarised, 7 steps): from 13 s (10 atoms, 320 k-points) to 18 s (10 atoms, 384 k-points) on 16 vCPUs (AMD EPYC), summing to 45 s.", "r²SCAN single point, 4 runs (5 atoms, 768 k-points, light settings): from 15 s to 37 s (spin-polarised) on 4 vCPUs (Intel Xeon), summing to 1.7 min.", "r²SCAN single point, 13 runs (spin-polarised): from 6 s (10 atoms, 384 k-points, light settings) to 68 s (10 atoms, 800 k-points) on 16 vCPUs, summing to 4.3 min.", "r²SCAN single point with band energies, 2 runs (5 atoms, 1,440 k-points, bands at 469 k-points, spin-polarised): 11 to 60 s each on 16 vCPUs.", "r²SCAN single point with density of states (5 atoms, 375 k-points, 3,000-point k-mesh for the density of states, spin-polarised): 7 s on 16 vCPUs (AMD EPYC).", "r²SCAN+SOC single point with density of states (5 atoms, 375 k-points, 3,000-point k-mesh for the density of states): 25 s on 16 vCPUs (AMD EPYC).", "Together these used 2.0 vCPU-hours."]}}